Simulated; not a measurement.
{"formula": "Ba(N3)Cl", "space_group": "P2_1/m", "property": "elastic stiffness", "method": {"name": "r²SCAN, from the stresses under strains of about 1% with the atoms relaxed, at 0 K", "program": "dft", "known_error": "In our tests of r²SCAN on semiconductors and insulators without moments, the bulk modulus was typically 6% from the measured one (167 crystals), and the shear modulus 4%, mostly too high (57)."}, "notes": ["The constants are the independent ones, in Voigt's notation, with x along a and y in the plane of a and b.", "The first three moduli are a polycrystal's, as Hill's means of Reuss's and Voigt's bounds, and they give the sound speeds and the Debye temperature. The hydrostatic bulk modulus is a single crystal's, in the limit of zero pressure. The minimum conductivity is Cahill's estimate of what vibrations alone would carry in the same solid fully disordered, at high temperature, and isn't the crystal's.", "An elastically stable crystal can still have unstable vibrations.", "The remaining notes are on the crystal's structure and ground state.", "r²SCAN makes azides too stable beside N₂. So an azide can seem stable though the real one would release energy by giving off N₂.", "The gap in r²SCAN is typically 20 to 30% too narrow, by our tests."], "structure": {"cell": {"a": 5.6, "b": 4.519, "c": 7.838, "beta": 101.45}, "sites": [["Ba", "2e", 0.1842, 0.25, 0.2625], ["N", "2e", 0.1388, 0.25, 0.8788], ["N", "2e", 0.3457, 0.25, 0.8669], ["N", "2e", 0.5507, 0.25, 0.8572], ["Cl", "2e", 0.7373, 0.25, 0.4467]], "relaxed_in": "r²SCAN", "starting_structure": "a calculated one from the Materials Project"}, "values": {"bulk_modulus_GPa": 38.5, "shear_modulus_GPa": 19.2, "young_modulus_GPa": 49.4, "poisson_ratio": 0.29, "elastically_stable": true, "elastic_constants_GPa": {"C11": 88.8, "C12": 29.3, "C13": 21.6, "C22": 58.7, "C23": 27.6, "C33": 51.6, "C44": 23.0, "C55": 14.7, "C66": 23.3, "C15": -5.1, "C25": 1.8, "C35": -3.3, "C46": 2.2}, "density_g_per_cm3": 3.67, "hydrostatic_bulk_modulus_GPa": 37.5, "bulk_modulus_bounds_GPa": [37.5, 39.6], "shear_modulus_bounds_GPa": [18.1, 20.2], "universal_anisotropy_index": 0.63, "bulk_over_shear_modulus": 2.01, "young_moduli_along_x_y_z_GPa": [70.7, 38.6, 36.9], "linear_compressibilities_along_x_y_z_per_TPa": [5.7, 7.97, 13.0], "longitudinal_sound_speed_km_per_s": 4.18, "transverse_sound_speed_km_per_s": 2.29, "mean_sound_speed_km_per_s": 2.55, "debye_temperature_K": 282, "minimum_lattice_thermal_conductivity_W_per_m_K": 0.67}, "ground_state": {"method": "r²SCAN", "program": "dft", "energy_above_hull_meV_per_atom": 20, "magnetic_order": "none"}, "run_times": {"this_property": ["r²SCAN relaxation in a fixed cell for the elastic constants, 9 runs (10 atoms, 96 k-points): from 6 s (4 steps) to 14 s (5 steps) on 16 vCPUs (AMD EPYC), summing to 93 s."]}}